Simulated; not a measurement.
{"subject": "Segregation of Ge to the coincidence interface of Ru(0001) with Ta-terminated WC-type TaN(0001)", "series": ["Guests at the coincidence interface of Ru(0001) with Ta-terminated WC-type TaN(0001), in which the guest changes", "Ge at the interfaces of Ru (hcp), in which the other material or the faces that meet changes"], "method": "Plane-wave PAW r²SCAN, at a cutoff of 510 eV, with no spin–orbit coupling, zero-point energy or entropy. The periodic cell has 187 sites and one guest for every 1.01 nm² of the interface, 10.8 Å from its images. Its size is fixed, and its second interface, whose atoms are held, is 13.0 Å away across the Ru. The learned potential PET-MAD proposed forms at the interface from 27 starts. r²SCAN relaxed 8 of those forms, mostly the likeliest to be lowest. The perfect crystal, in a cell of 96 sites, was searched likewise. The starts had the guest both on sites and in holes, and an atom that it replaces goes to the perfect crystal. A guest beside a vacancy wasn't tried, and a large one may lie lower there. Nor was it tried on the sites of the TaN or inside that, where it may lie lower. Relaxations ran to 0.015 eV/Å, looser than the program's default, on 4 k-points with a Gaussian smearing of 0.25 eV. Each energy is a single point on 25 k-points, at a smearing of 0.15 eV, with a search for lower electronic states, extrapolated to no smearing. In those the program solves a few k-points and interpolates to the rest, which isn't its default, and the search's trials take a coarser mesh. The other cells' meshes are about as dense. The other methods are such single points on r²SCAN's lowest structures, scaled to their own volume of Ru: PBEsol (480 eV, lengths × 0.9954) and RPBE (480 eV, lengths × 1.0116). Neighbours are an element's atoms up to 1.25 times as far as its nearest. A segregation energy is a form's energy less that of the guest's lowest form in the perfect crystal, so a negative one means that the interface binds it. Whether the guest would dissolve or precipitate isn't tested.", "known_errors": "In our tests on 6 cases at interfaces, twice the area moved the lowest segregation energy by 0.04 eV on average (8% of the mean size, and at most 0.11 eV), and the change in the work of separation by 0.07 eV on average (8% of the mean size, and at most 0.18 eV). Harder searches on other potentials found a form over 0.05 eV lower, in the bulk or at the interface, in none of 20 random cases, and on the faces in 4 of 20. None of those tests had a compound wire or SiO2. ", "lab_check": "Too few measurements could be compared to pass or fail our segregation energies at interfaces. Against the only one, a loosely measured enthalpy at Al's interface with Al₂O₃, r²SCAN bound the guest too weakly, by 57% of the measured size.", "clean_interface": {"method": "r²SCAN", "surface_cells_of_wire_and_partner": [16, 13], "angle_between_their_shortest_lattice_vectors_deg": 13.9, "wire_strain_percent": 0, "partner_principal_strains_percent": [2.2, 2.2], "wire_thickness_A": 13.0, "partner_thickness_A": 10.9, "wire_atoms_in_a_full_layer": 16, "wire_atoms_added_at_the_interface": 0, "wires_outer_layers": [{"atoms": 16, "spacing_from_the_partners_first_layer_A": 2.29}], "pairs_across_the_interface": {"Ru-N": {"shortest_A": 3.73}, "Ru-Ta": {"shortest_A": 2.5, "within_3.79_A": {"pairs_per_nm2": 53.3, "mean_A": 3.03}}}, "work_of_separation_J_m2": 5.61, "work_of_parting_one_layer_within_the_wire_J_m2": 4.87, "found_by": "learned potentials' searches over translations and the number of the wire's atoms, with the lowest forms relaxed in r²SCAN. The orientation and termination were chosen, and the interface was kept sharp."}, "in_the_perfect_crystal": [{"form": "in place of Ru", "r²SCAN": {"site_without_the_guest": {"neighbours": "12 Ru at a mean 2.67 Å", "Voronoi_volume_A3": 13.5}, "guest_to_neighbours_A": {"Ru": [2.66, 2.66, 2.66, 2.66, 2.66, 2.66, 2.73, 2.73, 2.73, 2.73, 2.73, 2.73]}, "guest_Voronoi_volume_A3": 13.9, "largest_move_of_the_host_A": 0.03, "guest_Bader_charge_e": 0.19}}], "at_the_interface": [{"form": "in place of Ru, 1.2 Å from the plane", "such_places_per_nm2": 2.96, "r²SCAN": {"site_without_the_guest": {"neighbours": "1 Ta at a mean 2.50 Å and 9 Ru at a mean 2.66 Å", "Voronoi_volume_A3": 14.2}, "guest_to_neighbours_A": {"Ru": [2.45, 2.53, 2.53, 2.65, 2.67, 2.69, 2.71, 2.72, 2.83], "Ta": [2.58]}, "guest_Voronoi_volume_A3": 14.0, "largest_move_of_the_host_A": 0.14, "guest_Bader_charge_e": -0.04, "segregation_energy_eV": -0.67}}, {"form": "in place of Ru, 1.1 Å from the plane (the roomiest site)", "such_places_per_nm2": 2.96, "r²SCAN": {"site_without_the_guest": {"neighbours": "3 Ta at a mean 2.90 Å and 9 Ru at a mean 2.70 Å", "Voronoi_volume_A3": 14.5}, "guest_to_neighbours_A": {"Ru": [2.56, 2.64, 2.66, 2.71, 2.71, 2.76, 2.77, 2.81, 2.81], "Ta": [2.68, 2.88, 3.28]}, "guest_Voronoi_volume_A3": 14.8, "largest_move_of_the_host_A": 0.07, "guest_Bader_charge_e": -0.11, "segregation_energy_eV": -0.49}}, {"form": "in place of Ru, 1.1 Å from the plane", "such_places_per_nm2": 2.96, "r²SCAN": {"site_without_the_guest": {"neighbours": "3 Ta at a mean 2.89 Å and 9 Ru at a mean 2.70 Å", "Voronoi_volume_A3": 14.5}, "guest_to_neighbours_A": {"Ru": [2.58, 2.63, 2.65, 2.65, 2.7, 2.76, 2.78, 2.79, 2.98], "Ta": [2.68, 2.89, 3.18]}, "guest_Voronoi_volume_A3": 14.8, "largest_move_of_the_host_A": 0.15, "guest_Bader_charge_e": -0.12, "segregation_energy_eV": -0.44}}, {"form": "in place of Ru, 1.2 Å from the plane", "such_places_per_nm2": 2.96, "r²SCAN": {"site_without_the_guest": {"neighbours": "2 Ta at a mean 2.83 Å and 9 Ru at a mean 2.68 Å", "Voronoi_volume_A3": 14.3}, "guest_to_neighbours_A": {"Ru": [2.51, 2.54, 2.57, 2.58, 2.66, 2.69, 2.81, 2.88, 2.89], "Ta": [2.66, 3.22, 3.28]}, "guest_Voronoi_volume_A3": 14.4, "largest_move_of_the_host_A": 0.15, "guest_Bader_charge_e": -0.04, "segregation_energy_eV": -0.41}}, {"form": "in place of Ru, 3.3 Å from the plane", "such_places_per_nm2": 2.96, "r²SCAN": {"site_without_the_guest": {"neighbours": "12 Ru at a mean 2.67 Å", "Voronoi_volume_A3": 13.5}, "guest_to_neighbours_A": {"Ru": [2.63, 2.66, 2.68, 2.69, 2.7, 2.71, 2.71, 2.72, 2.72, 2.72, 2.75, 2.78]}, "guest_Voronoi_volume_A3": 14.0, "largest_move_of_the_host_A": 0.15, "guest_Bader_charge_e": 0.18, "segregation_energy_eV": -0.38}}, {"form": "in place of Ru, 1.1 Å from the plane", "such_places_per_nm2": 2.96, "r²SCAN": {"site_without_the_guest": {"neighbours": "9 Ru at a mean 2.68 Å and 3 Ta at a mean 2.88 Å", "Voronoi_volume_A3": 14.3}, "guest_to_neighbours_A": {"Ru": [2.58, 2.61, 2.65, 2.66, 2.67, 2.72, 2.73, 2.79, 2.9], "Ta": [2.8, 2.82, 3.14]}, "guest_Voronoi_volume_A3": 14.6, "largest_move_of_the_host_A": 0.09, "guest_Bader_charge_e": -0.08, "segregation_energy_eV": -0.35}}, {"form": "in place of Ru, 3.4 Å from the plane (the tightest site)", "such_places_per_nm2": 0.99, "r²SCAN": {"site_without_the_guest": {"neighbours": "12 Ru at a mean 2.66 Å", "Voronoi_volume_A3": 13.2}, "guest_to_neighbours_A": {"Ru": [2.56, 2.56, 2.56, 2.63, 2.63, 2.63, 2.7, 2.7, 2.71, 2.77, 2.78, 2.78]}, "guest_Voronoi_volume_A3": 13.4, "largest_move_of_the_host_A": 0.07, "guest_Bader_charge_e": 0.23, "segregation_energy_eV": -0.05}}], "lowest_form": {"segregation_energy_eV": {"r²SCAN": -0.67, "PBEsol": -0.67, "RPBE": -0.59}, "agreement": "The methods agree on the sign. In r²SCAN, PBEsol and RPBE the interface binds the guest. They span 0.08 eV, or 12% of the largest."}, "cohesion": {"method": "The cell is parted between its two materials by 13 Å of vacuum, with a dipole correction, and relaxed. The change in the work of separation is the guest's energy on the faces less that in its lowest form at the interface (Rice and Wang's measure), so a positive one strengthens it and a negative one embrittles it. This is ideal brittle parting, with no plasticity, and it matters only as far as the guest gathers there. r²SCAN relaxed 3 of the potential's forms on the faces. The two materials stay joined at the cell's second interface.", "lab_check": "This sort missed its lab check, of the sign of a guest's effect on adhesion. With the guest in the lowest form that counted on either face, r²SCAN (in some cases r²SCAN+rVV10) had the right sign in 12 of 13 cases where it lowers a measured adhesion, and in 6 of 11 where it raises one (3 of 11 before we found values on oxides' faces unsound, and stopped counting them). With the guest kept on the wire's face those were 9 of 13 and 9 of 11. Most of the measurements are loose, and a bare face can be far more reactive than a real one.", "doubts": ["Some of these results are doubtful; see the notes after them."], "with_the_guest_on_the_face_of_the_wire": {"form": "in place of Ru, in the outermost plane of the face of Ru", "r²SCAN": {"site_without_the_guest": {"neighbours": "9 Ru at a mean 2.66 Å"}, "guest_to_neighbours_A": {"Ru": [2.71, 2.71, 2.71, 2.75, 2.75, 2.75, 2.75, 2.75, 2.75]}, "largest_move_of_the_host_A": 0.04, "guest_Bader_charge_e": 0.04, "change_in_work_function_eV": -0.04, "segregation_energy_eV": -1.69}, "change_in_work_of_separation_eV_per_guest": {"r²SCAN": -1.02, "PBEsol": -1.03, "RPBE": -0.98}}, "with_the_guest_on_the_face_of_the_other_material": {"form": "added, 2.0 Å beyond the outermost plane of the face of TaN", "r²SCAN": {"guest_to_neighbours_A": {"Ta": [2.64, 2.64, 2.65], "N": [3.42]}, "largest_move_of_the_host_A": 0.04, "guest_Bader_charge_e": -0.69, "change_in_work_function_eV": 0.11}}, "notes_on_the_results": {"doubts": ["In r²SCAN, on the faces, the cell without the guest is magnetic, which may be an artefact.", "The clean Ru parts more easily within itself, so this isn't where the joint would break, and its own atoms may also gain by staying on the other face."]}}, "structure": {"about": "The lowest form at the interface, relaxed in r²SCAN, in Å, from the guest outwards. The interface is normal to z.", "cell": [[10.817, 0.0, 0.0], [-5.409, 9.368, 0.0], [-5.409, 3.123, 23.869]], "atoms": "Ge 0.00 0.00 0.00; Ru -1.33 -0.77 -1.90; Ru 0.10 1.62 -1.94; Ru 1.44 -0.77 -1.93; Ta 0.45 -0.04 2.54; Ru 1.33 -2.26 0.35; Ru -2.64 0.12 0.36; Ru 1.50 2.22 0.24; Ru -1.13 2.45 0.26; Ru -1.37 -2.32 0.36; Ru 2.82 -0.07 0.26; Ru -2.59 1.64 -1.84; Ru 0.05 -3.09 -1.82; Ta -2.48 -0.85 2.63; Ru 2.83 1.55 -1.86; Ta -1.80 2.06 2.62; Ta -0.35 -2.97 2.61; Ru 0.06 0.03 -3.99; Ta 1.21 2.93 2.60; Ta 2.53 -2.22 2.59; N -1.25 0.41 4.05; Ta 3.32 0.77 2.58; Ru -3.96 -0.73 -1.82; Ru -2.62 -3.12 -1.82; N 0.86 -1.73 4.04; N 1.66 1.17 4.03; Ru 2.75 -3.07 -1.83; Ru -1.26 3.96 -1.84; Ru 1.46 3.89 -1.85; Ru -3.86 2.45 0.35; Ru 4.15 -0.77 -1.84; Ru -4.00 -2.28 0.32; Ru -2.64 0.06 -3.97; Ru -1.29 -2.33 -3.98; Ru 4.19 -2.32 0.33; Ru 1.41 -2.32 -3.97; Ru -1.28 2.40 -4.00; Ru 1.45 2.37 -3.99; Ru 2.79 0.04 -3.99; N -2.05 -2.48 4.08; N -0.46 3.30 4.05; Ru -5.32 -0.01 0.31; Ru 2.83 -4.58 0.32; Ta 0.43 -0.05 5.45; Ta -4.63 1.38 2.59; Ta -3.30 -3.63 2.58; N 3.75 -0.99 4.04; Ta -0.90 4.96 2.58; Ru -5.29 1.61 -1.82; N -4.16 -0.30 4.06; N -3.36 2.58 4.09; Ru -3.97 3.96 -1.82; Ta -2.48 -0.79 5.48; Ru -3.96 2.39 -3.94; Ru 0.07 -4.64 -3.95; Ta -1.66 2.10 5.48; Ru 4.13 -2.31 -3.94; Ta 5.41 -1.51 2.61; Ru 4.15 2.37 -3.94; Ta -0.40 -2.94 5.47; Ta -3.78 4.25 2.60; Ta 1.24 2.83 5.47; Ru -1.29 -0.75 -6.12; Ru 1.41 -0.73 -6.13; N 2.89 -3.90 4.07; Ru 0.06 1.61 -6.15; Ta 2.51 -2.21 5.46; Ta 3.33 0.67 5.46; Ru 5.50 -3.09 -1.82; Ru 2.78 -4.64 -3.95; Ru 5.49 0.04 -3.94; Ru 0.05 -3.08 -6.11; Ru -2.64 1.61 -6.12; Ru 2.78 1.61 -6.12; Ru -6.60 2.31 0.33; N -1.22 0.42 6.91; Ru -5.34 4.73 0.36; N 0.85 -1.73 6.90; N 1.68 1.15 6.90; Ta -4.57 1.38 5.47; Ru 5.59 -4.64 0.29; Ru -3.99 -0.75 -6.08; Ru -2.65 -3.10 -6.11; Ru 2.75 -3.08 -6.11; Ta -3.33 -3.66 5.47; Ru 4.13 -0.73 -6.08; Ta -0.84 4.99 5.47; N -2.07 -2.46 6.91; N -0.41 3.30 6.91; N -6.24 1.89 4.08; N 5.82 -3.18 4.04; Ta 5.41 -1.50 5.47; Ta -3.74 4.27 5.48; N 3.76 -1.01 6.90; Ru -6.66 3.92 -1.83; Ta -6.65 3.60 2.61; N -4.14 -0.31 6.91; N -3.31 2.57 6.91; Ru 5.49 -4.65 -3.95; Ru 6.84 -2.31 -3.94; Ru 0.04 0.04 -8.26; Ru -5.33 1.62 -6.10; N -5.40 4.75 4.09; Ru -1.28 -5.43 -6.11; Ru 1.42 -5.41 -6.11; Ta 0.45 -0.06 8.34; Ru -2.64 0.03 -8.22; Ru 1.37 -2.29 -8.23; Ru -1.33 -2.33 -8.24; Ru 2.76 0.07 -8.22; Ru -1.31 2.40 -8.27; Ru 1.41 2.39 -8.27; Ta -2.47 -0.79 8.34; Ru 5.46 -3.09 -6.08; Ta -1.64 2.09 8.35; Ta -0.39 -2.94 8.33; Ta 1.26 2.82 8.35; Ta 2.52 -2.22 8.34; Ta 3.35 0.67 8.34; Ru 4.11 -5.41 -6.12; N -2.48 5.47 6.90; Ru -8.03 4.58 0.34; Ta -6.65 3.55 5.48; Ru 4.07 -2.27 -8.17; Ru -3.99 2.41 -8.22; Ru 0.05 -4.64 -8.25; N -6.23 1.86 6.90; Ru 4.15 2.39 -8.23; N 5.83 -3.18 6.91; Ta -4.55 1.37 8.34; Ta -0.82 4.98 8.34; Ru 2.73 -4.60 -8.24; Ru 5.50 0.07 -8.17; N -1.19 0.39 9.77; N 0.89 -1.76 9.73; N -5.39 4.75 6.90; N 1.71 1.17 9.77; Ta -5.39 -1.50 8.35; Ta -3.72 4.26 8.33; N -8.32 4.05 4.07; Ru 8.19 -4.66 -3.94; N -2.03 -2.49 9.73; N -0.42 3.29 9.77; Ru -1.31 -0.76 -10.39; Ru 1.44 -0.63 -10.39; Ru 0.03 1.62 -10.40; N 3.78 -1.01 9.77; N -3.31 2.56 9.73; N -4.12 -0.32 9.77; Ru 6.82 -5.43 -6.13; Ru -2.61 1.52 -10.39; Ru -0.01 -3.09 -10.42; Ru 2.76 1.64 -10.39; Ru 6.80 -2.34 -8.17; Ru 5.43 -4.64 -8.22; Ru 4.16 -0.65 -10.24; Ru 2.70 -2.94 -10.38; Ta -6.64 3.54 8.33; Ta 0.56 -0.11 11.22; N -4.98 -3.19 9.77; N -2.49 5.45 9.73; Ta -2.40 -0.84 11.22; Ta -1.72 2.02 11.22; N -8.32 4.03 6.90; Ta -0.34 -2.98 11.19; Ta 1.26 2.93 11.22; N -6.20 1.88 9.73; Ta 2.56 -2.25 11.22; Ru 1.39 -5.36 -10.42; Ru 5.57 1.58 -10.38; Ru 5.34 -3.04 -10.24; N -5.38 4.74 9.71; Ta -4.58 1.36 11.22; Ta -0.88 4.95 11.22; Ru 6.82 -0.83 -10.24; Ru 4.06 -5.40 -10.39; Ru 8.17 -4.67 -8.22; Ta -5.38 -1.51 11.22; Ta -3.76 4.23 11.19; Ta -8.72 5.70 8.34; N -8.29 4.04 9.73; Ta -7.44 0.73 11.22; Ta -6.62 3.59 11.19; Ru 6.68 -5.41 -10.39; Ru 8.05 -3.17 -10.38; Ru 9.53 -5.44 -10.42; Ta -8.70 5.74 11.22"}, "run_times": ["relaxations with the learned potential PET-MAD, which propose the guest's sites, 3 runs (96 to 187 atoms): 141 to 243 s each on 16 vCPUs (AMD EPYC).", "r²SCAN relaxation, 3 runs (96 to 97 atoms): 80 to 413 s each on 8 vCPUs (AMD EPYC).", "r²SCAN single point, with a search for lower electronic states, in the DFT code, 2 runs (96 atoms): 664 to 1,255 s each on 8 vCPUs (AMD EPYC, Intel Xeon).", "PBEsol stresses of the perfect crystal, for its lattice, in the DFT code (2 atoms): 13 s on 16 vCPUs (AMD EPYC).", "PBEsol single point, with a search for lower electronic states, in the DFT code, 2 runs (96 atoms): 578 to 1,049 s each on 8 vCPUs (AMD EPYC, Intel Xeon).", "RPBE stresses of the perfect crystal, for its lattice, in the DFT code (2 atoms): 13 s on 16 vCPUs (AMD EPYC).", "RPBE single point, with a search for lower electronic states, in the DFT code, 2 runs (96 atoms): 464 to 588 s each on 8 vCPUs (AMD EPYC).", "r²SCAN relaxation, 10 runs (187 atoms): 381 to 826 s each on 16 vCPUs (AMD EPYC, AMD EPYC 9755, Intel Xeon).", "r²SCAN single point, with a search for lower electronic states, in the DFT code, 8 runs (187 atoms): 1,623 to 3,453 s each on 16 vCPUs (AMD EPYC, Intel Xeon).", "PBEsol single point, with a search for lower electronic states, in the DFT code, 3 runs (187 to 188 atoms): 46 to 75 s each on one H100.", "PBEsol single point, with a search for lower electronic states, in the DFT code, 2 runs (187 atoms): 41 to 51 s each on one H200.", "RPBE single point, with a search for lower electronic states, in the DFT code, 3 runs (187 to 188 atoms): 55 to 103 s each on one H100.", "RPBE single point, with a search for lower electronic states, in the DFT code, 2 runs (187 atoms): 46 to 58 s each on one H200.", "r²SCAN relaxation (187 atoms): 22 s on one H200.", "r²SCAN relaxation, 4 runs (187 to 188 atoms): 24 to 30 s each on one H100.", "r²SCAN single point, with a search for lower electronic states, in the DFT code (187 atoms): 308 s on one H200.", "r²SCAN single point, with a search for lower electronic states, in the DFT code, 2 runs (187 to 188 atoms): 118 to 121 s each on one H100."]}